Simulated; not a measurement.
{"formula": "CaLa2HfO6", "space_group": "P2_1/c", "property": "band gap under pressure", "method": {"name": "r²SCAN, from cells of slightly less and more volume with the shape and atoms relaxed, at 0 K", "program": "dft", "known_error": "In our tests of r²SCAN on nine mostly stiff crystals without moments, the gap's dE/d ln V was on average 1.0 eV from the measured one and its dE/dP 7 meV per GPa, though a soft crystal's error per GPa can be many times that."}, "notes": ["The slopes leave out spin–orbit coupling, which can change them.", "The remaining notes are on the crystal's structure and ground state.", "The gap in r²SCAN is typically 20 to 30% too narrow, by our tests."], "values": {"gap_slope_with_pressure_meV_per_GPa": 7.8, "gap_slope_with_log_volume_eV": -1.1, "least_direct_gap_slope_with_log_volume_eV": -1.23, "hydrostatic_bulk_modulus_GPa": 141}, "structure": {"cell": {"a": 5.784, "b": 6.003, "c": 10.135, "beta": 124.63}, "sites": [["Ca", "2a", 0, 0, 0], ["La", "4e", 0.2316, 0.0513, 0.7469], ["Hf", "2d", 0.5, 0, 0.5], ["O", "4e", 0.1504, 0.1834, 0.4423], ["O", "4e", 0.25, 0.7121, 0.4301], ["O", "4e", 0.3859, 0.0534, 0.2655]], "relaxed_in": "r²SCAN", "starting_structure": "a calculated one from the Open Quantum Materials Database"}, "ground_state": {"method": "r²SCAN", "program": "dft", "energy_above_hull_meV_per_atom": 0, "band_gap_eV": 4.97, "band_gap_with_spin_orbit_eV": 4.97, "magnetic_order": "none"}, "notes_on_the_results": {"notes": ["With 2% less and more volume (steps of 0.02 in ln V), and the shape and atoms relaxed, the pressure changes by +2.96 and −2.68 GPa, which is a bulk modulus of 141 GPa. Each 1% of volume changes a by 0.27%, b by 0.28% and c by 0.40%, and the angles too.", "The r²SCAN gap changes by +21 meV when squeezed and by −24 meV when stretched, so dE/d ln V is −1.10 eV and dE/dP is 7.8 meV per GPa.", "The least direct gap changes by +23 meV when squeezed and by −26 meV when stretched, so its dE/d ln V is −1.23 eV and its dE/dP is 8.7 meV per GPa."]}, "run_times": {"this_property": ["r²SCAN relaxation in a fixed cell, 9 runs (20 atoms, 140 k-points): from 10 s (2 steps) to 39 s (3 steps) on 16 vCPUs, summing to 3.2 min.", "r²SCAN single point with band energies, 3 runs (20 atoms, 36 k-points): from 19 s (bands at 61 k-points) to 48 s (bands at 64 k-points) on 16 vCPUs (Intel Xeon), summing to 88 s.", "Together these used 75 vCPU-minutes."]}}